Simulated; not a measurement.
{"formula": "SrMnO3", "space_group": "C2/m", "property": "effective masses", "method": {"name": "r²SCAN+U without spin–orbit coupling or phonons, as the bare bands' conductivity masses, averaged over each edge's carriers at 300 K", "program": "The DFT code and BoltzTraP2 26.3.1"}, "notes": ["A carrier's mass is the harmonic mean over directions.", "The distance to the next band is the least at one k-point, among the states within 0.1 eV of the edge.", "The masses are averaged over magnetic domains.", "The moments are held in their order, which a real crystal may have lost at 300 K. Another order, even of nearly the same energy, can halve or double a heavy mass.", "These masses can depend strongly on the U, and with the same U two codes differed by a quarter in one of our tests. Real carriers in such a crystal may hop as small polarons, which are left out.", "The remaining notes are on the crystal's structure and ground state.", "In our tests on oxides, the gap in r²SCAN with a U missed measured ones by 0.5 eV on average, and was about as often too wide as too narrow.", "r²SCAN+U can choose the wrong magnetic order, or give one to a crystal that really has none."], "caution": "Some of these results are doubtful; see the notes after them.", "values": {"electron_mass_mₑ": 3.1, "electron_masses_by_direction_mₑ": {"at 7° from the normal to the ab plane": 1.5, "at 7° from a": 6.0, "along b": 8.0}, "electron_density_of_states_mass_mₑ": 3.1, "effective_density_of_conduction_states_at_300_K_per_cm3": 1.4e+20, "distance_to_the_next_conduction_band_of_its_spin_eV": 0.05, "hole_mass_mₑ": 3.5, "hole_masses_by_direction_mₑ": {"along b": 2.2, "at 16° from [10−1]": 3.2, "at 21° from [101]": 10}, "hole_density_of_states_mass_mₑ": 5.2, "effective_density_of_valence_states_at_300_K_per_cm3": 2.9e+20, "distance_to_the_next_valence_band_of_its_spin_eV": 0.02}, "structure": {"cell": {"a": 9.588, "b": 5.455, "c": 4.857, "beta": 99.94}, "sites": [["Sr", "4i", 0.3324, 0, 0.2635], ["Mn", "2a", 0, 0, 0], ["Mn", "2c", 0, 0, 0.5], ["O", "4i", 0.1545, 0, 0.806], ["O", "8j", 0.0775, 0.2311, 0.2795]], "relaxed_in": "r²SCAN+U (U = 1.7 eV on Mn)", "starting_structure": "a calculated one from the Alexandria database"}, "ground_state": {"method": "r²SCAN+U", "program": "dft", "energy_above_hull_meV_per_atom": 44, "magnetic_order": "antiferromagnetic"}, "notes_on_the_results": {"notes": ["HSE06 puts a band edge in another valley, so the masses may differ from these.", "The magnetic cell is twice as large as the crystal's primitive cell. That folds the bands, so the next band can be the same one, brought from another wavevector.", "The remaining notes are on the crystal's structure and ground state.", "The crystal lies 44 meV per atom above another structure of this formula, one from the Materials Project in space group C222_1."], "on_the_method": {"known_error": "We have no test on magnets or on bands as narrow as its electrons' and holes', whose masses depend strongly on the functional and the U, and whose real carriers often hop as small polarons."}}, "run_times": {"this_property": ["r²SCAN+U single point with band energies, 6 runs (20 atoms, 168 k-points, spin-polarised): from 31 s (bands at 1 k-point) to 99 s (bands at 320 k-points) on 16 vCPUs, summing to 6.3 min.", "BoltzTraP2, band interpolation and Boltzmann transport (20 atoms, 24 bands, 647 irreducible k-points): 16 s on 4 vCPUs (AMD EPYC).", "Together these used 1.7 vCPU-hours."]}}